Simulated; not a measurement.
{"formula": "Zr4GaAlC2", "space_group": "P-6m2", "property": "optical response and colour of a metal", "method": {"name": "r²SCAN", "program": "dft", "known_error": "In our tests on 21 metals, its reflectance near 633 nm missed the measured one by 4 percentage points in the median, but by 19 to 28 in copper, TiN and AuAl₂, and in an earlier test by 38 in VN."}, "notes": ["The spectrum is that of independent particles, without local fields or spin–orbit coupling. The free electrons' damping isn't calculated, but taken as 0.1 eV. The transitions between bands are smeared by 0.1 eV, and their lifetimes, which would smooth peaks and dips, are left out.", "A reflectance is a flat surface's at normal incidence, and the colour is that of its mirror reflection in daylight. They and ε are means over polarisations. The film is free-standing and has that mean ε, and the sunlight is AM1.5G. The sphere is far smaller than the wavelength, and a value for a range is a mean over photon energy. The dip is the lowest clear local minimum from 390 to 750 nm, and its place is only rough.", "The lowest plasmon is taken as the first energy at which ε₁ rises through zero with an ε₂ under 2, or under 5 if that zero is sharp. The strongest peak of energy loss can lie far higher. Over 8 eV ε₁ often grazes zero, so the plasmon can be many eV wide, and another zero could have counted. Its energy hasn't been tested against measurement."], "values": {"unscreened_plasma_energy_of_free_electrons_eV": 3.88, "least_unscreened_plasma_energy_over_polarisations_eV": 1.82, "polarisation_of_plasmon_and_onset": "across c", "lowest_plasmon_eV": 16.52, "interband_onset_eV": null, "reflectance_percent": {"450 nm": 47, "550 nm": 42, "633 nm": 48, "650 nm": 49}, "permittivity_at_633_nm": {"ε1": 2.2, "ε2": 16}, "dip_in_reflectance": {"wavelength_nm": 540, "reflectance_percent": 42}, "interband_ε2": {"0.5 eV": 26, "0.75 eV": 21, "1 eV": 21, "1.25 eV": 16, "1.5 eV": 22, "2 eV": 16, "3 eV": 13, "5 eV": 10}, "colour_CIELAB": {"L*": 72, "a*": 4, "b*": -2, "C*": 5}, "sunlight_absorbed_by_an_opaque_piece_percent": 49, "daylight_through_a_10_nm_film_percent": 31, "width_of_hyperbolic_range_eV": 0.0, "absorption_of_a_small_sphere_in_water_um2_per_um3": {"400 to 700 nm": 15, "700 to 1350 nm": 6.0}, "mean_interband_ε2_from_800_to_2500_nm": 20}, "structure": {"cell": {"a": 3.325, "c": 14.366}, "sites": [["Zr", "2g", 0, 0, 0.335], ["Zr", "2h", "1/3", "2/3", 0.1589], ["Ga", "1a", 0, 0, 0], ["Al", "1d", "1/3", "2/3", 0.5], ["C", "2i", "2/3", "1/3", 0.2464]], "relaxed_in": "r²SCAN", "starting_structure": "a calculated one from the Open Quantum Materials Database"}, "ground_state": {"method": "r²SCAN", "program": "dft", "energy_above_hull_meV_per_atom": 52, "magnetic_order": "none"}, "notes_on_the_results": {"notes": ["The free electrons' plasma energy is 3.88 eV (4.6 across c and 1.8 along c). The plasmon is given for light polarised across c, where the crystal conducts best. That polarisation's ε₁ first rises through zero at 1.26 eV, but with an ε₂ of 16 that is too damped to count as a plasmon. The lowest zero that is sharp, or has little loss, is the plasmon at 16.52 eV.", "Up to 8 eV, the mean ε₂ of the transitions between bands has local peaks of 23 at 1.6 eV and 12 at 5.4 eV. For light polarised across c, the ε₂ of the transitions between bands is already over 1 at 0.3 eV, the lowest energy that is looked at, so no onset is given. A clear window, in which it stays under 1 just above the plasmon, is looked for only where the plasmon lies under 5 eV.", "The absorption of a small sphere of it in water has no strong, clear peak between 0.5 and 5 eV, but rises to 41 μm² per μm³ by 5 eV. The sphere's plasmon needs ε₁ near −3.5 and a small ε₂.", "From 0.34 eV to 1.26 eV, ε₁ is negative for one polarisation and positive for another, and that is the widest of several such stretches. But to count as hyperbolic it has to be larger in size than ε₂ in both, and no such range is 0.05 eV wide. Within that stretch it comes nearest at 0.79 eV, where ε is −11 + 26i across c and 8.9 + 20i along c."]}, "run_times": {"this_property": ["r²SCAN single point with independent-particle optics (8 atoms, 507 k-points, 100 bands, k·p interpolation between the k-points): 49 s on 4 vCPUs (AMD EPYC)."]}}